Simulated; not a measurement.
{"formula": "BiCuOSe", "space_group": "P4/nmm", "property": "relaxed structure and ground state", "method": {"name": "PBE", "program": "VASP 6.6.1", "in_general": "The crystal is relaxed with density functional theory in VASP, a plane-wave PAW code, using PBE, a GGA functional, with spin. DFT starts from a learned potential's guess (PET-MAD or PET-OMat) where that lies near the starting structure, and from the starting structure too where the guess goes far. A few collinear magnetic orders are tried wherever a moment survives, and the relaxation keeps the starting symmetry unless such an order lowers it. All this is at 0 K, for perfectly ordered crystals, without zero-point energy, spin–orbit coupling, a Hubbard U or long-range dispersion forces. VASP gives the energies, forces and stresses, and our own optimiser moves the atoms and the cell, with the stress corrected for the finite cutoff.", "caveats": ["Spin–orbit coupling, which is left out, may narrow or close this gap. In our tests on 266 insulators with bismuth, pooled over methods from PBE and r²SCAN to hybrids and G₀W₀, it took 0.45 eV off the gap in the median, and up to 1.7."]}, "structure": {"origin_choice": 2, "cell": {"a": 3.955, "c": 9.108}, "sites": [["Bi", "2c", 0.25, 0.25, 0.3605], ["Cu", "2a", 0.75, 0.25, 0], ["O", "2b", 0.75, 0.25, 0.5], ["Se", "2c", 0.25, 0.25, 0.8273]], "relaxed_in": "PBE", "starting_structure": "a calculated one from the Materials Project", "before_relaxation": {"space_group": "P4/nmm", "origin_choice": 2, "cell": {"a": 3.95, "c": 9.068}, "sites": [["Bi", "2c", 0.25, 0.25, 0.3602], ["Cu", "2a", 0.75, 0.25, 0], ["O", "2b", 0.75, 0.25, 0.5], ["Se", "2c", 0.25, 0.25, 0.8272]]}}, "values": {"volume_Å3_per_atom": 17.81, "density_g_per_cm3": 8.57, "formation_energy_eV_per_atom": -0.639, "band_gap_eV": 0.26, "least_direct_gap_eV": 0.29, "magnetic_order": "none"}, "notes_on_the_results": {"notes": ["Relaxed BiCuOSe: space group P4/nmm, 8 atoms in the primitive cell, 17.81 Å³ per atom, 8.57 g/cm³", "Neighbours: Bi has 4 O at 2.35 Å and 4 Se at 3.28 Å. Cu has 4 Se at 2.53 Å and 4 Cu at 2.80 Å [CuSe₄ tetrahedron, angles 103 to 113°]. O has 4 Bi at 2.35 Å. Se has 4 Cu at 2.53 Å and 4 Bi at 3.28 Å. The shortest Bi–Bi distance is 3.78 Å and Bi–Cu 3.83 Å.", "The strongest bonds, judged by their lengths, form layers, but the longer bonds between those, of which the shortest is Bi–Se at 3.28 Å, add up to enough for the network to count as three-dimensional.", "Formation energy: −0.639 eV per atom, from rhombohedral Bi (space group R-3m), fcc Cu (space group Fm-3m), O₂ molecules and trigonal Se (space group P3_121).", "Magnetism: no moments survive from a start with parallel spins.", "Band gap (PBE): 0.26 eV, indirect, from a point near k = (0.27, 0, 0.5) to Z. The least direct gap is 0.29 eV, at Z. Spin–orbit coupling, which is left out, may narrow or close this gap. In our tests on 266 insulators with bismuth, pooled over methods from PBE and r²SCAN to hybrids and G₀W₀, it took 0.45 eV off the gap in the median, and up to 1.7. Here k is in the reciprocal axes of the conventional cell."]}, "run_times": {"this_calculation": ["VASP, PBE single point, 2 runs (8 atoms): 27 s (32 k-points, spin-polarised, light settings) and 29 s (128 k-points) on 16 vCPUs.", "The learned potential PET-OMat, finite-difference Hessian to precondition DFT's relaxation, 2 runs (8 atoms): 7 to 9 s each on 4 vCPUs (Intel Xeon).", "VASP, PBE relaxation, 2 runs (8 atoms): 38 s (72 k-points, 3 steps) and 59 s (128 k-points, 2 steps) on 16 vCPUs (AMD EPYC).", "VASP, PBE single point with band energies (8 atoms, 128 k-points, bands at 142 k-points): 61 s on 16 vCPUs (Intel Xeon).", "Together these used 58 vCPU-minutes."]}}